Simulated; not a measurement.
{"formula": "LaThTaN4", "space_group": "I4mm", "property": "orbital make-up of the electronic states", "method": {"name": "r²SCAN, with Löwdin's projections of the states", "program": "our DFT code", "known_error": "In our tests on 61 crystals, our DFT code and VASP agreed within 0.05 eV on a centre and 1 point on a share nine times in ten, but another choice of orbitals often changes a share by 10 to 60% of itself, and typically moves a centre by 0.1 eV, or by 0.3 for an early metal's d and 0.7 for a metal's p."}, "notes": ["Our DFT code projects the states on free atoms' orbitals, made orthogonal by Löwdin's method, and our own script averages over energy, so counts and shares are approximate.", "A shell's centre is the mean energy of the middle 80% of its filled states, over all its element's atoms, and its marks are the means around their 10% and 90% points. Its count includes its share of the bonds, so a formally empty shell has one too.", "What a shell has below the lowest energy that is counted, as in the 2s bands of N, O and F, is left out, so its count can be short.", "Energies are from the valence-band top, and states are counted down to −12 eV. A shell may have gaps between its marks, so its centre is a mean and needn't be a level. Weight in a distant band can pull a mark far out, and the centre too.", "The shares of the highest filled and the lowest empty state are means over any states that are degenerate with them. Those within 0.3 eV can differ, since a flatter band nearby can outweigh that state.", "In reality the 5f states of Th are much changed by spin–orbit coupling and by correlation, which are left out, so their figures are only a rough guide.", "The rest of the states lies in shells that aren't named, such as most elements' outer s, or in no orbital, as between the atoms. Most metals' empty p shells aren't projected on, so their neighbours' counts and shares take in part of that weight.", "The d shells of La and Th are wide enough to take in part of the neighbours' states, so their weight in the filled states can be too high.", "The f shell of La is empty in the free atom, so its count is mixed in from other states, and its weight in the filled states depends much on the projection.", "The f shell of Th is empty in the free atom, so its count is mixed in from other states, and its weight in the filled states depends much on the projection.", "These states are calculated without spin–orbit coupling, which would split Ta 5d, Th 5f and Th 6d."], "caution": "The crystal's structure or ground state is in some doubt; see the notes after the results.", "structure": {"cell": {"a": 4.005, "c": 12.818}, "sites": [["La", "2a", 0, 0, 0], ["Th", "2a", 0, 0, 0.2902], ["Ta", "2a", 0, 0, 0.6419], ["N", "2a", 0, 0, 0.4827], ["N", "2a", 0, 0, 0.8244], ["N", "4b", 0, 0.5, 0.1633]], "relaxed_in": "r²SCAN", "starting_structure": "a calculated one from the Alexandria database"}, "values": {"filled_shells": {"La 5d": {"electrons_per_atom": 1.5, "centre_eV": -2.63, "lower_mark_eV": -5.1, "upper_mark_eV": -1.0}, "La 4f": {"electrons_per_atom": 0.2, "centre_eV": -1.67, "lower_mark_eV": -3.8, "upper_mark_eV": -0.6}, "Th 6d": {"electrons_per_atom": 1.6, "centre_eV": -3.07, "lower_mark_eV": -5.0, "upper_mark_eV": -1.4}, "Th 5f": {"electrons_per_atom": 0.6, "centre_eV": -1.97, "lower_mark_eV": -4.3, "upper_mark_eV": -0.8}, "Ta 5d": {"electrons_per_atom": 2.6, "centre_eV": -4.01, "lower_mark_eV": -5.4, "upper_mark_eV": -2.2}, "N 2p": {"electrons_per_atom": 4.0, "centre_eV": -2.56, "lower_mark_eV": -4.8, "upper_mark_eV": -0.8}}, "shares_within_0.3_eV_of_the_valence_band_top_percent": {"N 2p": 81, "La 5d": 6, "Th 6d": 2, "Th 5f": 2, "Ta 5d": 2, "La 4f": 1, "the rest": 6}, "shares_within_0.3_eV_of_the_conduction_band_bottom_percent": {"Ta 5d": 72, "N 2p": 7, "Th 6d": 6, "La 5d": 5, "Th 5f": 5, "La 4f": 3, "the rest": 1}, "shares_of_the_highest_filled_state_percent": {"N 2p": 84, "La 5d": 5, "Th 6d": 2, "La 4f": 1, "Th 5f": 1, "the rest": 6}, "shares_of_the_lowest_empty_state_percent": {"Ta 5d": 80, "Th 6d": 7, "La 5d": 6, "Th 5f": 5, "La 4f": 2, "the rest": 1}}, "ground_state": {"method": "r²SCAN", "program": "our DFT code", "energy_above_hull_meV_per_atom": 11, "magnetic_order": "none"}, "notes_on_the_results": {"notes": ["r²SCAN puts the empty f levels of La and Th too low, so their share of the lowest empty states can be too high.", "The remaining notes are on the crystal's structure and ground state.", "In r²SCAN, a gap as narrow as this crystal's is often half the real one, or less."]}, "run_times": {"this_property": ["Our DFT code, r²SCAN single point with density of states (7 atoms, 8×8×8 k-mesh, 15×15×15 k-mesh for the density of states): 20 s on 16 vCPUs (Intel Xeon)."]}}